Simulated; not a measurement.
{"material": "amorphous SiO₂/largely crystalline HfO₂ with an oxide layer of 50% Be and 50% Ra", "family": "dipole layers between amorphous silica and largely crystalline hafnia", "design": {"dopant": "Ra", "codopant": "Be", "share": 50}, "added_cations_1e14_per_cm2": {"Be": 3.63, "Ra": 3.63}, "method": "Learned potentials made this structure. NEP89 quenched the two films, and PET-MAD relaxed them, and then, with every mass set to 25 u, melted the middle of the stack at 5000 K, held it at 3200 K for 4.5 ps, cooled it to 1400 K in 9 ps and then to 100 K, and relaxed it. r²SCAN at 500 eV (PAW, Γ point, dipole correction) then relaxed it for up to 12 steps, towards 0.12 eV/Å. Atoms tagged 0 stayed where the potentials put them, and those tagged 2 moved as one body. The undoped stacks' and crystalline oxides' values were calculated beforehand in the DFT code, with the same PAW files. A threshold shift is the vacuum step of a blank, which is the same stack with a layer of HfO₂, less this stack's.", "check_against_measurements": "This method missed its check: for six elements, differences between mean shifts were 0.32 V off, where 0.25 was allowed and predicting no change gives 0.44. That supports a large change's direction, and not its size. The other quantities are unchecked. No measured shift was compared for Be. No measured shift was compared for Ra.", "limits": "There is no silicon channel, gate metal or fixed charge, and the layer was put at the interface by hand. The potentials have no explicit long-range electrostatics. PET-MAD's energies favour large dipoles more than r²SCAN's do, so it probably exaggerates differences between layers. The slab's free faces can set its gap. The melt's height is fixed by an assumed volume for each oxide, which the added thickness mostly repeats.", "note": "This is one small glass. Its step scatters from glass to glass by 0.6 to 1.2 V, depending on the layer, so only the mean of many is a prediction. A state's shares are as the DFT code divides it among the atoms, and another division would give other shares.", "zero_of_the_shifts": "The blank only adds HfO₂ to HfO₂, which should shift nothing, yet its vacuum step lies 0.26 ± 0.05 V from that of the stack with no layer, for an unknown cause. So the zero of these shifts is unsure by about that much, and those from the blank were mostly more negative than the measured ones.", "threshold_shift_of_all_cells_V": {"mean": -0.628, "standard_error": 0.077, "cells": 128, "mean_from_the_stack_with_no_layer": -0.363}, "r2SCAN": {"vacuum_step_hafnia_less_silica_eV": -0.758, "slab_gap_eV": 4.174, "highest_filled_state_shares": {"O": 0.95, "Si": 0.0, "Hf": 0.05, "Be": 0.0, "Ra": 0.0}, "lowest_empty_state_shares": {"O": 0.56, "Si": 0.02, "Hf": 0.34, "Be": 0.03, "Ra": 0.05}, "threshold_shift_V": -1.241, "largest_force_left_eV_per_angstrom": 0.078, "dopants": {"Be": {"effective_coordination_number": 3.43, "oxygen_bond_angstrom": 1.599, "share_of_its_oxygens_on_Si": 0.36, "share_of_its_oxygens_on_Hf": 0.79}, "Ra": {"effective_coordination_number": 7.3, "oxygen_bond_angstrom": 2.845, "share_of_its_oxygens_on_Si": 0.14, "share_of_its_oxygens_on_Hf": 0.86}}, "Si_O_Si_bridges": 45, "oxygens_on_one_Si": 6, "O_O_bonds": 0}, "HSE06_on_that_structure": {"vacuum_step_hafnia_less_silica_eV": -0.775, "slab_gap_eV": 5.193}, "structure_from_the_learned_potentials": {"cell_angstrom": [10.5, 10.5, 29.0], "elements": "O O O O Si O O Si O O O Si O O Si O O Si O O O O O O O O O O Si O Si O Si O O Si O Si O O O O Si O Si O O Si O O Si Si Si O O Si O O O O O Si Si O Si Si O Si Si Si O O O O O O O O O O O Hf Hf O Hf Hf O O O O O O O O O O O O O Hf O Hf O Hf O O O Hf O O O O Hf O O O O O Hf O Hf O Hf Hf Hf Hf Hf Hf Hf Hf O O O Hf Hf O O Hf O O O Hf O Hf Be O O Ra Ra O Ra Be O Be O O Ra O O Be", "tags": "1011110101001111001100110100100110001000100101010101011100000001010010011121111122212121112221212222221212111222111122121121111121221222222211121111111111111111", "positions_angstrom": [[1.587, 1.902, 10.1], [8.316, 8.392, 5.565], [4.875, 4.948, 12.498], [3.198, 1.098, 12.255], [2.95, 2.1, 11.008], [5.917, 0.98, 13.036], [6.318, 6.711, 5.386], [3.665, 4.043, 13.109], [1.421, 1.264, 5.64], [6.397, 0.557, 10.381], [6.534, 1.057, 6.065], [5.37, 5.598, 6.078], [4.146, 9.707, 10.32], [4.329, 5.222, 9.807], [8.566, 8.762, 11.585], [8.673, 4.683, 12.345], [9.181, 1.003, 5.706], [1.27, 0.757, 8.937], [7.885, 2.21, 11.808], [10.321, 2.535, 12.482], [0.269, 9.429, 5.841], [5.67, 9.144, 5.873], [8.042, 7.374, 12.279], [3.246, 7.486, 9.16], [2.613, 5.385, 7.681], [6.692, 5.651, 10.857], [7.86, 4.992, 8.242], [8.038, 2.604, 7.423], [5.115, 5.767, 11.126], [3.978, 0.631, 5.841], [2.709, 4.539, 6.297], [9.161, 6.162, 10.208], [3.574, 8.235, 10.57], [3.137, 3.019, 6.594], [5.168, 0.045, 8.138], [8.206, 8.943, 8.465], [0.989, 9.988, 9.916], [0.126, 0.5, 6.224], [1.202, 4.577, 5.705], [2.591, 0.856, 8.01], [2.855, 3.546, 11.771], [9.595, 8.329, 7.887], [6.825, 8.054, 6.148], [4.655, 7.315, 11.36], [2.78, 1.459, 6.509], [4.204, 1.86, 9.981], [8.992, 4.563, 5.903], [8.142, 5.966, 11.466], [10.44, 6.802, 5.912], [4.27, 2.824, 13.988], [10.389, 5.257, 6.385], [1.013, 9.441, 11.452], [3.793, 6.082, 8.522], [10.156, 8.618, 11.701], [9.403, 3.619, 10.064], [6.966, 0.862, 11.845], [3.939, 5.173, 5.409], [8.042, 10.459, 7.9], [7.034, 8.044, 7.776], [0.086, 0.824, 7.836], [4.993, 6.322, 7.479], [9.786, 8.22, 6.271], [7.77, 4.099, 6.893], [8.101, 8.853, 10.051], [9.235, 4.966, 9.112], [4.948, 0.444, 9.671], [6.305, 4.276, 6.234], [5.329, 0.082, 6.515], [9.148, 3.239, 11.638], [7.97, 1.132, 6.788], [10.423, 5.112, 8.02], [2.266, 8.418, 11.526], [4.485, 7.093, 19.739], [10.34, 1.251, 17.315], [5.689, 7.072, 23.559], [6.583, 3.425, 15.414], [3.303, 6.084, 17.048], [4.292, 3.664, 19.946], [6.181, 5.349, 17.54], [9.703, 7.113, 19.954], [8.452, 1.821, 21.797], [1.732, 8.818, 23.186], [4.318, 0.069, 22.086], [1.788, 2.612, 18.649], [9.566, 3.571, 22.086], [4.928, 6.928, 17.894], [5.73, 5.315, 21.603], [6.38, 0.358, 16.03], [9.838, 9.073, 17.615], [1.975, 10.394, 16.761], [8.131, 7.067, 23.612], [2.879, 0.068, 23.61], [3.203, 5.319, 21.798], [0.096, 9.603, 15.307], [0.438, 7.07, 23.558], [9.689, 3.358, 19.901], [5.689, 3.568, 23.561], [0.481, 8.817, 21.601], [2.88, 3.568, 23.614], [1.731, 5.318, 23.186], [8.13, 0.068, 23.61], [6.984, 8.817, 23.187], [5.618, 2.114, 17.883], [1.732, 1.816, 23.186], [4.356, 8.812, 17.172], [0.48, 5.319, 21.6], [9.438, 0.055, 19.957], [0.092, 8.794, 19.532], [6.77, 8.069, 17.439], [3.202, 1.82, 21.797], [8.454, 8.818, 21.797], [8.451, 5.32, 21.796], [9.465, 8.047, 15.948], [4.154, 0.248, 19.562], [2.742, 8.286, 14.562], [1.008, 10.477, 12.738], [8.13, 3.57, 23.613], [5.73, 1.81, 21.604], [6.045, 8.867, 15.792], [0.479, 1.81, 21.602], [2.55, 6.503, 15.289], [5.522, 6.86, 15.302], [6.982, 1.817, 23.188], [2.9, 9.562, 18.416], [5.161, 1.992, 15.833], [2.151, 10.157, 14.629], [0.154, 1.674, 19.448], [3.877, 2.17, 18.842], [4.317, 3.57, 22.09], [6.798, 5.372, 15.716], [2.88, 7.068, 23.611], [5.73, 8.816, 21.603], [0.568, 6.653, 15.697], [9.568, 0.069, 22.085], [6.982, 5.318, 23.188], [3.202, 8.818, 21.796], [0.439, 3.57, 23.556], [4.318, 7.07, 22.087], [5.69, 0.07, 23.559], [0.438, 0.069, 23.558], [8.729, 5.932, 15.917], [1.378, 2.403, 16.504], [7.901, 8.736, 15.019], [9.568, 7.069, 22.084], [4.352, 1.262, 13.326], [8.013, 10.13, 12.285], [1.433, 0.006, 19.435], [6.871, 10.029, 19.237], [8.589, 1.242, 14.753], [3.399, 2.499, 16.76], [1.582, 5.363, 19.262], [0.836, 1.557, 13.063], [2.761, 5.004, 14.054], [10.208, 5.348, 15.951], [1.188, 1.636, 14.627], [0.388, 4.066, 16.347], [7.05, 4.084, 19.562], [3.992, 0.448, 14.763], [1.782, 7.997, 18.773], [0.288, 10.238, 16.838]]}, "structure_after_r2SCAN": {"cell_angstrom": [10.5, 10.5, 29.0], "elements": "O O O O Si O O Si O O O Si O O Si O O Si O O O O O O O O O O Si O Si O Si O O Si O Si O O O O Si O Si O O Si O O Si Si Si O O Si O O O O O Si Si O Si Si O Si Si Si O O O O O O O O O O O Hf Hf O Hf Hf O O O O O O O O O O O O O Hf O Hf O Hf O O O Hf O O O O Hf O O O O O Hf O Hf O Hf Hf Hf Hf Hf Hf Hf Hf O O O Hf Hf O O Hf O O O Hf O Hf Be O O Ra Ra O Ra Be O Be O O Ra O O Be", "tags": "1011110101001111001100110100100110001000100101010101011100000001010010011121111122212121112221212222221212111222111122121121111121221222222211121111111111111111", "positions_angstrom": [[1.55, 1.94, 10.041], [8.316, 8.392, 5.565], [4.799, 5.005, 12.494], [3.208, 1.135, 12.111], [2.933, 2.152, 10.913], [5.83, 0.962, 12.976], [6.318, 6.711, 5.386], [3.524, 4.104, 13.004], [1.421, 1.264, 5.64], [6.351, 0.563, 10.335], [6.534, 1.057, 6.065], [5.37, 5.598, 6.078], [4.075, 9.745, 10.279], [4.337, 5.244, 9.806], [8.553, 8.83, 11.572], [8.646, 4.72, 12.317], [9.181, 1.003, 5.706], [1.27, 0.757, 8.937], [7.7, 2.318, 11.755], [10.162, 2.506, 12.381], [0.269, 9.429, 5.841], [5.67, 9.144, 5.873], [8.051, 7.431, 12.28], [3.251, 7.5, 9.117], [2.613, 5.385, 7.681], [6.677, 5.71, 10.883], [7.86, 4.992, 8.242], [8.038, 2.604, 7.423], [5.097, 5.817, 11.128], [3.978, 0.631, 5.841], [2.709, 4.539, 6.297], [9.156, 6.176, 10.194], [3.548, 8.258, 10.528], [3.137, 3.019, 6.594], [5.168, 0.045, 8.138], [8.206, 8.943, 8.465], [0.989, 9.987, 9.887], [0.126, 0.5, 6.224], [1.202, 4.577, 5.705], [2.591, 0.856, 8.01], [2.806, 3.615, 11.62], [9.595, 8.329, 7.887], [6.825, 8.054, 6.148], [4.652, 7.37, 11.324], [2.78, 1.459, 6.509], [4.183, 1.919, 9.87], [8.992, 4.563, 5.903], [8.14, 6.022, 11.46], [10.44, 6.802, 5.912], [4.083, 2.85, 13.869], [10.389, 5.257, 6.385], [1.012, 9.452, 11.429], [3.793, 6.082, 8.522], [10.137, 8.659, 11.683], [9.345, 3.614, 10.027], [6.898, 0.896, 11.794], [3.939, 5.173, 5.409], [8.042, 10.459, 7.9], [7.034, 8.044, 7.776], [0.086, 0.824, 7.836], [4.993, 6.322, 7.479], [9.786, 8.22, 6.271], [7.77, 4.099, 6.893], [8.076, 8.845, 10.04], [9.235, 4.966, 9.112], [4.898, 0.475, 9.646], [6.305, 4.276, 6.234], [5.329, 0.082, 6.515], [9.023, 3.266, 11.587], [7.97, 1.132, 6.788], [10.423, 5.112, 8.02], [2.225, 8.382, 11.457], [3.549, 7.902, 19.258], [9.839, 1.563, 16.934], [4.903, 7.508, 23.212], [6.108, 3.768, 15.464], [2.699, 6.395, 16.753], [3.485, 4.067, 19.615], [5.665, 5.827, 17.412], [8.856, 7.57, 19.647], [7.666, 2.256, 21.45], [0.946, 9.253, 22.838], [3.532, 0.504, 21.739], [1.153, 2.96, 18.329], [8.78, 4.006, 21.739], [4.316, 7.365, 17.528], [4.944, 5.751, 21.256], [6.066, 0.718, 16.055], [9.206, 9.416, 17.212], [1.436, 10.542, 16.654], [7.345, 7.502, 23.265], [2.093, 0.504, 23.263], [2.417, 5.755, 21.451], [-0.335, 9.897, 14.987], [-0.348, 7.506, 23.21], [9.007, 3.695, 19.504], [4.903, 4.004, 23.214], [-0.305, 9.252, 21.254], [2.094, 4.004, 23.266], [0.945, 5.754, 22.838], [7.344, 0.503, 23.263], [6.198, 9.253, 22.84], [5.02, 2.373, 17.875], [0.946, 2.252, 22.839], [3.661, 9.21, 16.864], [-0.306, 5.755, 21.252], [8.711, 0.493, 19.593], [-0.685, 9.173, 19.17], [6.051, 8.532, 17.182], [2.416, 2.255, 21.45], [7.668, 9.253, 21.45], [7.665, 5.755, 21.448], [8.961, 8.387, 15.539], [3.461, 0.572, 19.462], [2.338, 8.42, 14.326], [1.011, 10.548, 12.633], [7.344, 4.005, 23.266], [4.944, 2.246, 21.257], [5.432, 9.355, 15.493], [-0.307, 2.245, 21.254], [2.027, 6.634, 14.958], [4.965, 7.197, 15.157], [6.196, 2.252, 22.841], [2.333, 9.633, 18.428], [4.793, 2.263, 15.832], [1.895, 10.286, 14.685], [-0.493, 2.012, 19.11], [3.172, 2.446, 18.666], [3.531, 4.005, 21.743], [6.265, 5.75, 15.596], [2.094, 7.504, 23.264], [4.944, 9.252, 21.256], [0.038, 6.932, 15.205], [8.782, 0.505, 21.737], [6.196, 5.754, 22.841], [2.416, 9.254, 21.449], [-0.347, 4.006, 23.208], [3.532, 7.506, 21.74], [4.904, 0.505, 23.212], [-0.348, 0.504, 23.21], [8.213, 6.262, 15.651], [0.897, 2.727, 16.231], [7.323, 9.089, 14.766], [8.782, 7.505, 21.737], [4.258, 1.268, 13.248], [8.016, 10.23, 12.201], [0.783, 0.305, 19.183], [6.133, 10.419, 18.978], [8.203, 1.525, 14.676], [2.909, 2.678, 16.55], [0.885, 5.669, 18.935], [0.663, 1.557, 12.967], [2.557, 5.054, 13.876], [9.681, 5.67, 15.537], [1.058, 1.773, 14.458], [-0.077, 4.386, 15.897], [6.338, 4.271, 19.308], [3.873, 0.412, 14.664], [0.93, 8.253, 18.49], [-0.199, 10.501, 16.546]]}, "run_times": ["melt and quench of 2 cells with the learned potential PET-MAD, 64 runs (160 atoms): 2,158 to 6,108 s each on 4 vCPUs (AMD EPYC, Intel Xeon).", "r²SCAN relaxation, 128 runs (160 atoms): 242 to 1,417 s each on 16 vCPUs (AMD EPYC, Intel Xeon).", "HSE06 single point, 4 runs (160 atoms): 644 to 973 s each on 16 vCPUs (AMD EPYC, Intel Xeon)."]}